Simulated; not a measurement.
{"formula": "ScAg2Al", "space_group": "Fm-3m", "property": "surface energy and work function", "of": {"face": "(1 0 0)", "terminations": ["2 Ag, with ScAl at 1.64 Å beneath it as cut", "ScAl, with 2 Ag at 1.64 Å beneath it as cut"]}, "method": {"name": "r²SCAN on a slab", "program": "dft", "known_error": "In our r²SCAN tests, work functions were 0.2 eV too low on average and up to 0.7 (37 faces of 16 crystals), and five elements' mean surface energies within 21% of measurement; compounds' are untested."}, "notes": ["The surface stress is rough: in our test on one face of a metal, it went from 0.8 to 1.9 N/m with the mesh and the thickness.", "The cut breaks 18.6 Ag–Al (2.84 Å), 18.6 Sc–Ag (2.84 Å), 9.3 Ag–Ag (3.28 Å) and 9.3 Sc–Al (3.28 Å) bonds per nm², for the two new faces together.", "The slab's two sides differ, so its energy and stress are their means, and any pair of numbers is in the order of the terminations.", "The slab is bare and stoichiometric. A learned potential (PET-OMat) chose its cut and starting positions, from which r²SCAN relaxed it, with its middle held. A reconstruction may have been missed, and no other thickness was tried."], "values": {"mean_surface_energy_J_per_m2": 1.44, "work_function_eV": [4.19, 3.65], "mean_tensile_surface_stress_averaged_over_directions_N_per_m": 2.3, "outer_atoms_move_out_from_slab_middle_A": [{"Ag": -0.02}, {"Sc": 0.08, "Al": -0.12}]}, "structure": {"cell": {"a": 6.559}, "sites": [["Sc", "4a", 0, 0, 0], ["Ag", "8c", 0.25, 0.25, 0.25], ["Al", "4b", 0.5, 0.5, 0.5]], "relaxed_in": "r²SCAN", "starting_structure": "a measured one from the Crystallography Open Database", "slab": {"atoms": 20, "thickness_A": 16.4, "surface_cell": {"a": 4.64, "b": 4.64, "gamma": 90.0}}}, "ground_state": {"method": "r²SCAN", "program": "dft", "energy_above_hull_meV_per_atom": 0, "magnetic_order": "none"}, "notes_on_the_results": {"notes": ["Another cut of this face gives 1.47 J/m²."]}, "run_times": {"this_property": ["The learned potential PET-OMat, first guess at the structure, which DFT may not use (4 atoms): 7 s on 4 vCPUs (AMD EPYC).", "The learned potential PET-OMat, screening and relaxations of candidate slabs, 3 runs (at most 112 atoms): from 31 s (1 face) to 1.9 min (8 faces) on 16 vCPUs, summing to 3.0 min.", "r²SCAN relaxation in a fixed cell, 5 runs (cell with vacuum): from 17 s (16 atoms, 64 k-points, 4 steps) to 2.0 min (32 atoms, 40 k-points, 7 steps) on 16 vCPUs (AMD EPYC), summing to 4.0 min.", "r²SCAN single point, 6 runs: from 17 s (20 atoms, 144 k-points, cell with vacuum) to 1.7 min (32 atoms, 84 k-points, cell with vacuum) on 16 vCPUs (AMD EPYC), summing to 4.3 min.", "r²SCAN single point, 4 runs: from 33 s (4 atoms, 2,592 k-points) to 60 s (4 atoms, 3,024 k-points) on 4 vCPUs (AMD EPYC), summing to 3.0 min.", "Together these used 3.2 vCPU-hours.", "These runs were for 5 cuts of its faces together."]}}